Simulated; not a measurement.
{"formula": "FePt9Ga2", "space_group": "P4/mmm", "property": "magnetocrystalline anisotropy and orbital moments", "method": {"name": "r²SCAN with spin–orbit coupling, in the projected form, by second variation, summed by tetrahedra", "program": "dft", "known_error": "On 20 ferromagnetic metals in our tests, given their measured structures and orders, it had the measured easy direction for 16 and the anisotropy constant within a factor of two for 10, but another order can reverse its sign. r²SCAN has no unique form for spins that can tilt. On 60 random magnets with small cells, in the DFT code but with smearing, older PAW data and coarser k-meshes, the spin–orbit part in its multicollinear form, which we trust less, differed from the projected form's by a median of 21%, and had the other sign for 6. In the projected form, second variation came within 10% of self-consistent runs for 56 of the 58 of those that had both."}, "notes": ["In the calculated order, spins are opposed in half of the Fe–Fe pairs at 3.90 Å and in all at 5.51 Å. The real crystal's pattern can be another.", "With so heavy an element, second variation can be a third off a self-consistent result.", "The anisotropy is for 0 K, and includes the dipolar energy. We haven't tested the orbital moments against measurements.", "An element's sites are numbered as they come in the structure.", "The remaining notes are on the crystal's structure and ground state.", "r²SCAN puts the magnetic metals Cr, Fe and Co too low in energy beside many of their compounds, so one that has been made can seem unstable, most of all where that element is among its competing phases.", "r²SCAN can give a metal moments that are too large, or that the real one lacks, and can choose the wrong order."], "structure": {"cell": {"a": 3.898, "c": 11.723}, "sites": [["Fe", "1a", 0, 0, 0], ["Pt", "1c", 0.5, 0.5, 0], ["Pt", "2e", 0, 0.5, 0.5], ["Pt", "2h", 0.5, 0.5, 0.3328], ["Pt", "4i", 0, 0.5, 0.1646], ["Ga", "2g", 0, 0, 0.3336]], "relaxed_in": "r²SCAN", "starting_structure": "a calculated one from the Alexandria database"}, "values": {"anisotropy_constant_MJ_per_m3": 0.64, "anisotropy_energy_meV_per_magnetic_atom": 0.71, "easy_axis": "a", "hard_axis": "c", "direction_is_clear_of_the_k_point_error": true, "orbital_moments_μB": {"spins along a": {"Fe": 0.052, "Pt4": 0.006}, "spins along b": {"Fe": 0.058, "Pt4": 0.029}}}, "ground_state": {"method": "r²SCAN", "program": "dft", "energy_above_hull_meV_per_atom": 12, "magnetic_order": "antiferromagnetic"}, "notes_on_the_results": {"notes": ["Spin–orbit coupling is added to the collinear state by second variation. In r²SCAN the spin moments within atomic spheres are Fe ±3.64; Pt4 ±0.10 and 0.00 μB.", "The easiest direction is a. Spins along b cost 0.71 meV per magnetic atom more, and along c, the hardest, 0.99. The barrier between the first two is K = 0.64 MJ/m³, to within about 0.02 from the k-points and how they are summed. The order has less symmetry than the crystal, and this is for the domain whose spins are reversed by the shortest step along b and kept by that along a.", "In meV per magnetic atom, the energy along b less that along a is made of +0.60 from spin–orbit coupling in second variation with smearing, +0.03 from removing the smearing and +0.07 from the dipolar fields between the atoms (without a sample's shape). Half the change in each element's spin–orbit energy is Fe −0.03, Pt +0.90, Ga −0.01. That splits what two elements cause together equally between them, and would add up to the first part if second order were exact. Here the shares add up to +0.86, which is far from it, so they are at best a rough guide to which element causes the anisotropy.", "Orbital moments are means over a site's atoms, projected on orthogonalised (Löwdin) atomic orbitals, in second variation, and positive where parallel to the atom's spin.", "The dipolar part is summed over the spin density of the run without spin–orbit coupling. It leaves out each atom's field on itself, taking an atom to be all the points that lie nearest to it.", "In its projected form, r²SCAN sees the spin density only along the direction that is being tested, so a tilt of the spins away from that direction has no exchange field.", "The finest k-mesh has 1,440 points. The directions' energies are summed on it by tetrahedra, which have no smearing but converge more slowly with the k-mesh. The density, the spin and orbital moments and the elements' shares have a Gaussian smearing of 0.1 eV. The PAW data and the cutoff, of 627 eV, are the defaults of the DFT code."]}, "run_times": {"this_property": ["r²SCAN single point (24 atoms, 180 k-points, spin-polarised): 73 s on 16 vCPUs (Intel Xeon).", "NumPy and SciPy, dipolar sum over the spin density: 15 s on 16 vCPUs (Intel Xeon).", "r²SCAN single point with force-theorem magnetic anisotropy, continued from the converged state (24 atoms, 180 k-points, 1,440-point k-mesh for the non-self-consistent bands, spin-polarised): 13 min on 16 vCPUs (Intel Xeon).", "Together these used 3.9 vCPU-hours."]}}